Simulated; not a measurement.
{"material": "amorphous SiO₂/largely crystalline HfO₂ with an oxide layer of 75% Ti and 25% Lu", "family": "dipole layers between amorphous silica and largely crystalline hafnia", "design": {"dopant": "Ti", "codopant": "Lu", "share": 25}, "added_cations_1e14_per_cm2": {"Lu": 1.81, "Ti": 5.44}, "method": "Learned potentials made this structure. NEP89 quenched the two films, and PET-MAD relaxed them, and then, with every mass set to 25 u, melted the middle of the stack at 5000 K, held it at 3200 K for 4.5 ps, cooled it to 1400 K in 9 ps and then to 100 K, and relaxed it. r²SCAN at 500 eV (PAW, Γ point, dipole correction) then relaxed it for up to 12 steps, towards 0.12 eV/Å. Atoms tagged 0 stayed where the potentials put them, and those tagged 2 moved as one body. The undoped stacks' and crystalline oxides' values were calculated beforehand in the DFT code, with the same PAW files. A threshold shift is the vacuum step of a blank, which is the same stack with a layer of HfO₂, less this stack's.", "check_against_measurements": "This method missed its check: for six elements, differences between mean shifts were 0.32 V off, where 0.25 was allowed and predicting no change gives 0.44. That supports a large change's direction, and not its size. The other quantities are unchecked. No measured shift was compared for Lu. Measured with Ti alone, in other stacks: about +0.25 V for 1 nm of its oxide (Maeng et al., Applied Physics Letters 96, 082905, 2010).", "limits": "There is no silicon channel, gate metal or fixed charge, and the layer was put at the interface by hand. The potentials have no explicit long-range electrostatics. PET-MAD's energies favour large dipoles more than r²SCAN's do, so it probably exaggerates differences between layers. The slab's free faces can set its gap. The melt's height is fixed by an assumed volume for each oxide, which the added thickness mostly repeats.", "note": "This is one small glass. Its step scatters from glass to glass by 0.6 to 1.2 V, depending on the layer, so only the mean of many is a prediction. A state's shares are as the DFT code divides it among the atoms, and another division would give other shares.", "zero_of_the_shifts": "The blank only adds HfO₂ to HfO₂, which should shift nothing, yet its vacuum step lies 0.26 ± 0.05 V from that of the stack with no layer, for an unknown cause. So the zero of these shifts is unsure by about that much, and those from the blank were mostly more negative than the measured ones. This layer's mean shift is negative from the blank and positive from the stack with no layer, so the calculation doesn't show which way it moves a threshold.", "threshold_shift_of_all_cells_V": {"mean": -0.099, "standard_error": 0.064, "cells": 126, "mean_from_the_stack_with_no_layer": 0.167}, "r2SCAN": {"vacuum_step_hafnia_less_silica_eV": -2.021, "slab_gap_eV": 2.703, "highest_filled_state_shares": {"O": 0.92, "Si": 0.02, "Hf": 0.0, "Ti": 0.02, "Lu": 0.03}, "lowest_empty_state_shares": {"O": 0.24, "Si": 0.0, "Hf": 0.02, "Ti": 0.73, "Lu": 0.0}, "threshold_shift_V": 1.567, "largest_force_left_eV_per_angstrom": 0.294, "dopants": {"Lu": {"effective_coordination_number": 5.14, "oxygen_bond_angstrom": 2.194, "share_of_its_oxygens_on_Si": 0.58, "share_of_its_oxygens_on_Hf": 0.58}, "Ti": {"effective_coordination_number": 4.16, "oxygen_bond_angstrom": 1.853, "share_of_its_oxygens_on_Si": 0.58, "share_of_its_oxygens_on_Hf": 0.29}}, "Si_O_Si_bridges": 36, "oxygens_on_one_Si": 24, "O_O_bonds": 0}, "structure_from_the_learned_potentials": {"cell_angstrom": [10.5, 10.5, 29.0], "elements": "O O Si Si Si O O O Si O O Si O O Si O Si O Si Si O O O O O Si O Si O O O O Si O Si Si O O Si O O O O Si O O O O O O Si O O Si O O O O O O Si O Si O Si Si O O O Si Si O O O O O O O Hf O O Hf O Hf O Hf Hf O Hf O Hf Hf O O Hf O O O Hf O O O O O O Hf O O Hf O O Hf O O Hf O Hf O Hf O Hf Hf Hf O Hf O Hf O O O Hf O O O O O O O O O Hf O O Hf Ti O O Lu O O O O O Ti Lu Ti O O O O O Ti Ti O O O Ti", "tags": "11100011100110011011101000011110000000100010011110101111001111101011100022111121112122111221121122212221122111211111211112212211121212112211111211111111111111111111111", "positions_angstrom": [[6.476, 8.626, 9.824], [8.966, 1.081, 13.168], [5.39, 7.742, 10.612], [5.177, 0.056, 6.876], [10.236, 8.836, 7.262], [8.065, 0.122, 8.575], [3.913, 8.435, 10.611], [1.357, 0.123, 10.346], [9.454, 10.038, 12.931], [1.141, 4.42, 7.655], [4.697, 5.555, 5.695], [2.791, 8.097, 11.742], [2.941, 9.14, 12.979], [2.021, 5.082, 5.291], [1.091, 3.98, 6.089], [4.973, 3.676, 10.729], [6.72, 10.22, 9.493], [6.965, 6.523, 6.839], [0.373, 9.354, 10.34], [4.791, 4.786, 9.515], [1.027, 6.038, 9.503], [5.476, 10.496, 8.439], [8.174, 6.59, 9.325], [4.266, 1.364, 6.477], [8.49, 2.088, 6.846], [3.159, 6.142, 5.821], [2.283, 10.496, 5.505], [4.026, 2.5, 11.412], [2.88, 3.022, 12.437], [0.991, 2.654, 9.84], [5.181, 6.268, 9.995], [9.384, 10.019, 6.466], [2.674, 8.983, 6.019], [4.204, 9.258, 6.596], [2.622, 1.268, 6.489], [8.585, 3.684, 6.502], [8.774, 4.814, 7.683], [2.877, 6.382, 7.408], [1.951, 1.407, 9.591], [6.706, 0.15, 6.27], [2.934, 7.616, 5.137], [1.292, 8.655, 6.851], [4.78, 1.393, 12.342], [8.154, 0.487, 6.997], [1.854, 2.555, 5.911], [9.292, 6.621, 11.823], [3.193, 4.622, 9.277], [1.56, 5.317, 15.991], [5.838, 4.86, 13.694], [9.471, 7.399, 7.069], [2.692, 4.252, 16.34], [7.084, 4.106, 5.912], [7.162, 5.167, 11.484], [5.906, 0.338, 16.289], [6.802, 0.392, 10.98], [4.93, 7.128, 15.02], [10.009, 3.853, 5.656], [5.543, 4.683, 8.059], [2.268, 1.214, 14.342], [9.276, 4.395, 10.392], [8.49, 5.789, 10.722], [7.026, 5.5, 17.043], [2.134, 2.745, 13.848], [2.164, 1.002, 8.049], [7.138, 4.303, 12.85], [2.068, 5.464, 8.472], [5.069, 1.688, 16.961], [3.424, 1.694, 10.17], [7.403, 8.486, 16.48], [8.352, 6.4, 7.701], [6.032, 5.204, 6.585], [10.206, 9.215, 8.842], [9.362, 3.451, 22.218], [1.856, 10.312, 21.599], [10.113, 1.907, 20.433], [2.356, 3.297, 17.688], [8.283, 9.151, 13.63], [5.796, 7.548, 12.201], [3.298, 8.712, 22.048], [5.147, 9.542, 19.296], [7.543, 4.731, 20.244], [8.609, 9.147, 18.127], [9.94, 8.795, 23.863], [5.835, 3.72, 20.774], [1.886, 1.717, 23.524], [3.067, 1.675, 21.861], [2.04, 9.828, 14.52], [4.888, 5.832, 20.691], [8.533, 5.116, 18.53], [4.116, 3.494, 22.014], [8.673, 1.532, 22.014], [0.63, 0.189, 19.852], [0.048, 8.741, 19.447], [6.797, 4.868, 22.759], [5.891, 0.094, 20.93], [10.07, 1.66, 15.767], [9.752, 7.145, 21.977], [7.199, 7.858, 23.789], [5.924, 6.732, 22.838], [4.616, 1.583, 20.214], [9.867, 10.287, 21.723], [1.491, 3.667, 21.725], [1.967, 8.763, 23.678], [6.921, 2.051, 21.11], [7.466, 3.256, 18.116], [0.613, 7.038, 23.438], [1.71, 6.927, 21.739], [2.522, 0.089, 18.408], [6.258, 7.775, 19.786], [2.093, 1.946, 19.982], [1.879, 5.142, 23.747], [3.63, 1.826, 18.47], [1.137, 4.814, 11.872], [0.57, 3.248, 13.896], [8.8, 1.956, 17.309], [2.88, 8.293, 20.092], [8.706, 5.355, 21.979], [7.948, 7.223, 18.782], [0.743, 3.555, 19.719], [4.832, 9.662, 16.626], [0.988, 6.979, 19.728], [3.01, 5.288, 22.039], [0.498, 3.5, 23.419], [7.339, 0.354, 17.216], [8.369, 8.655, 22.384], [9.882, 1.535, 23.706], [3.578, 8.862, 18.036], [10.112, 5.232, 20.285], [6.167, 0.554, 14.691], [7.366, 10.448, 22.382], [3.938, 5.586, 18.742], [9.903, 5.326, 23.759], [1.315, 8.203, 11.062], [5.383, 8.503, 21.601], [7.385, 7.042, 21.404], [7.554, 9.415, 20.045], [3.928, 6.878, 23.099], [4.294, 0.136, 22.286], [7.643, 6.73, 14.8], [9.7, 0.4, 18.379], [0.887, 7.137, 16.523], [4.831, 3.765, 18.996], [9.956, 3.541, 18.163], [0.674, 10.385, 23.312], [6.415, 7.0, 16.121], [10.365, 6.313, 18.066], [7.849, 2.739, 15.589], [6.121, 3.624, 16.531], [3.056, 3.483, 14.984], [6.928, 2.701, 12.704], [2.236, 8.704, 16.21], [2.383, 6.994, 18.089], [5.075, 7.185, 18.175], [8.797, 8.103, 15.032], [10.317, 5.509, 13.255], [9.322, 2.464, 14.367], [9.865, 8.613, 16.625], [3.245, 6.679, 12.498], [9.661, 9.686, 11.378], [4.132, 4.912, 16.792], [10.362, 7.039, 14.752], [6.452, 1.0, 12.76], [0.561, 4.373, 10.325], [0.24, 9.686, 13.852], [2.315, 5.145, 19.923], [8.614, 4.272, 13.593], [4.898, 6.479, 13.339]]}, "structure_after_r2SCAN": {"cell_angstrom": [10.5, 10.5, 29.0], "elements": "O O Si Si Si O O O Si O O Si O O Si O Si O Si Si O O O O O Si O Si O O O O Si O Si Si O O Si O O O O Si O O O O O O Si O O Si O O O O O O Si O Si O Si Si O O O Si Si O O O O O O O Hf O O Hf O Hf O Hf Hf O Hf O Hf Hf O O Hf O O O Hf O O O O O O Hf O O Hf O O Hf O O Hf O Hf O Hf O Hf Hf Hf O Hf O Hf O O O Hf O O O O O O O O O Hf O O Hf Ti O O Lu O O O O O Ti Lu Ti O O O O O Ti Ti O O O Ti", "tags": "11100011100110011011101000011110000000100010011110101111001111101011100022111121112122111221121122212221122111211111211112212211121212112211111211111111111111111111111", "positions_angstrom": [[6.53, 8.685, 9.776], [8.91, 1.35, 12.94], [5.34, 7.887, 10.489], [5.177, 0.056, 6.876], [10.236, 8.836, 7.262], [8.065, 0.122, 8.575], [3.876, 8.604, 10.409], [1.337, 0.242, 10.345], [9.426, 10.317, 12.773], [1.141, 4.42, 7.655], [4.697, 5.555, 5.695], [2.795, 8.324, 11.595], [2.938, 9.451, 12.758], [2.021, 5.082, 5.291], [1.091, 3.98, 6.089], [5.008, 3.806, 10.706], [6.725, 10.274, 9.468], [6.965, 6.523, 6.839], [0.357, 9.463, 10.3], [4.792, 4.89, 9.486], [1.011, 6.065, 9.481], [5.476, 10.496, 8.439], [8.163, 6.634, 9.302], [4.266, 1.364, 6.477], [8.49, 2.088, 6.846], [3.159, 6.142, 5.821], [2.283, 10.496, 5.505], [3.997, 2.651, 11.295], [2.744, 3.124, 12.204], [1.021, 2.775, 9.861], [5.141, 6.395, 9.92], [9.384, 10.019, 6.466], [2.674, 8.983, 6.019], [4.204, 9.258, 6.596], [2.622, 1.268, 6.489], [8.585, 3.684, 6.502], [8.774, 4.814, 7.683], [2.877, 6.382, 7.408], [1.95, 1.504, 9.564], [6.706, 0.15, 6.27], [2.934, 7.616, 5.137], [1.292, 8.655, 6.851], [4.791, 1.666, 12.3], [8.154, 0.487, 6.997], [1.854, 2.555, 5.911], [9.254, 6.868, 11.798], [3.197, 4.67, 9.297], [1.09, 5.91, 15.458], [5.685, 5.034, 13.702], [9.471, 7.399, 7.069], [2.228, 4.86, 15.912], [7.084, 4.106, 5.912], [7.08, 5.437, 11.493], [5.444, 0.849, 16.029], [6.75, 0.528, 10.919], [4.335, 7.602, 14.825], [10.009, 3.853, 5.656], [5.543, 4.683, 8.059], [2.162, 1.634, 14.296], [9.281, 4.546, 10.582], [8.471, 5.964, 10.751], [6.478, 6.055, 16.705], [1.917, 3.063, 13.586], [2.164, 1.002, 8.049], [7.024, 4.568, 12.844], [2.068, 5.464, 8.472], [4.607, 2.252, 16.57], [3.458, 1.786, 10.072], [6.83, 9.062, 16.199], [8.352, 6.4, 7.701], [6.032, 5.204, 6.585], [10.206, 9.215, 8.842], [8.856, 4.061, 21.845], [1.35, 10.922, 21.226], [9.63, 2.508, 20.073], [1.845, 3.926, 17.252], [8.098, 9.58, 13.397], [5.72, 7.845, 12.087], [2.792, 9.322, 21.675], [4.688, 10.116, 18.893], [7.028, 5.314, 19.882], [8.075, 9.728, 17.801], [9.434, 9.406, 23.49], [5.322, 4.292, 20.381], [1.38, 2.327, 23.151], [2.561, 2.286, 21.488], [2.075, 10.227, 14.292], [4.399, 6.452, 20.288], [7.965, 5.669, 18.149], [3.609, 4.104, 21.641], [8.167, 2.143, 21.641], [0.152, 0.775, 19.46], [-0.404, 9.31, 19.101], [6.291, 5.478, 22.386], [5.392, 0.682, 20.551], [9.663, 2.156, 15.61], [9.246, 7.756, 21.604], [6.693, 8.469, 23.416], [5.418, 7.342, 22.465], [4.11, 2.153, 19.826], [9.361, 10.897, 21.35], [0.985, 4.278, 21.352], [1.461, 9.374, 23.305], [6.413, 2.646, 20.725], [6.889, 3.846, 17.749], [0.107, 7.648, 23.065], [1.204, 7.537, 21.366], [2.018, 0.693, 18.075], [5.73, 8.339, 19.435], [1.607, 2.589, 19.592], [1.373, 5.753, 23.374], [3.134, 2.463, 18.076], [1.2, 5.115, 11.927], [0.32, 3.437, 13.61], [8.256, 2.52, 17.038], [2.428, 8.905, 19.734], [8.2, 5.965, 21.606], [7.415, 7.777, 18.435], [0.22, 4.148, 19.355], [4.239, 10.248, 16.22], [0.42, 7.517, 19.386], [2.504, 5.898, 21.666], [-0.008, 4.11, 23.046], [6.794, 0.883, 17.054], [7.863, 9.265, 22.011], [9.376, 2.145, 23.333], [3.017, 9.441, 17.736], [9.604, 5.827, 19.948], [5.975, 0.858, 14.498], [6.86, 11.059, 22.009], [3.394, 6.16, 18.375], [9.397, 5.936, 23.386], [1.288, 8.308, 11.002], [4.877, 9.113, 21.228], [6.879, 7.641, 21.044], [7.058, 9.965, 19.732], [3.422, 7.489, 22.726], [3.788, 0.746, 21.913], [6.812, 7.3, 14.476], [9.178, 0.95, 18.081], [0.333, 7.716, 16.2], [4.223, 4.327, 18.67], [9.406, 4.121, 17.83], [0.168, 10.995, 22.939], [5.736, 7.613, 15.988], [9.854, 6.822, 17.706], [7.395, 3.117, 15.306], [5.664, 4.182, 15.961], [2.709, 4.064, 14.607], [7.02, 2.957, 12.659], [1.76, 9.197, 15.979], [1.838, 7.525, 17.78], [4.545, 7.769, 17.798], [8.169, 8.475, 14.786], [10.284, 5.786, 13.269], [9.022, 2.8, 14.103], [9.306, 9.125, 16.317], [3.282, 6.929, 12.36], [9.605, 9.84, 11.262], [3.634, 5.524, 16.435], [9.669, 7.403, 14.58], [6.457, 1.213, 12.646], [0.58, 4.496, 10.438], [0.245, 10.025, 13.658], [1.8, 5.733, 19.584], [8.466, 4.697, 13.636], [4.869, 6.808, 13.271]]}, "run_times": ["melt and quench of 2 cells with the learned potential PET-MAD, 64 runs (167 atoms): 2,076 to 5,847 s each on 4 vCPUs (AMD EPYC, Intel Xeon).", "r²SCAN relaxation, 128 runs (167 atoms): 122 to 1,165 s each on 16 vCPUs (AMD EPYC, Intel Xeon).", "HSE06 single point, 4 runs (167 atoms): 754 to 1,381 s each on 16 vCPUs (Intel Xeon)."]}